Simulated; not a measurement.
{"formula": "Cu5S4", "space_group": "I-42m", "property": "plasma frequency and Fermi velocity", "method": {"name": "r²SCAN", "program": "The DFT code and BoltzTraP2 26.3.1", "known_error": "In our tests on 28 metals, its plasma frequencies missed the measured ones by 13% in the median and were mostly too high, most of all in the magnets Fe and FeSn, at 1.7 and 2.6 times the measured."}, "notes": ["BoltzTraP2 interpolated the bands from 851 irreducible k-points. The sums over the Fermi surface are at 300 K, without spin–orbit coupling. The plasma frequency is Drude's, unscreened. All electrons are taken to have one mean free path λ, which isn't calculated. Correlations that make electrons heavier are left out."], "values": {"plasma_frequency_eV": 3.95, "rms_fermi_velocity_1e5_m_per_s": 3.9, "resistivity_times_mean_free_path_1e-16_ohm_m2": 13.8, "lowest_plasma_frequency_eV": 3.79, "highest_plasma_frequency_eV": 4.03, "resistivity_times_mean_free_path_along_best_axis_1e-16_ohm_m2": 13.2, "resistivity_times_mean_free_path_along_worst_axis_1e-16_ohm_m2": 15.2}, "structure": {"cell": {"a": 5.278, "c": 10.567}, "sites": [["Cu", "2a", 0, 0, 0], ["Cu", "4c", 0, 0.5, 0], ["Cu", "4e", 0, 0, 0.2481], ["S", "8i", 0.2456, 0.2456, 0.373]], "relaxed_in": "r²SCAN", "starting_structure": "a calculated one from the Alexandria database"}, "ground_state": {"method": "r²SCAN", "program": "dft", "energy_above_hull_meV_per_atom": 5, "magnetic_order": "none"}, "notes_on_the_results": {"notes": ["The plasma frequency is 4.03 eV in the ab plane and 3.79 along c, with a root mean square of 3.95. On their own k-mesh, these sums have 0.64 states per eV and atom at the Fermi level.", "The resistivity times λ is 13.2 × 10⁻¹⁶ Ω m² in the ab plane and 15.2 along c, with a harmonic mean of 13.8."]}, "run_times": {"this_property": ["r²SCAN single point with band energies (9 atoms, 288 k-points, bands at 66 k-points): 20 s on 4 vCPUs (AMD EPYC).", "r²SCAN single point with band energies, 6 runs (9 atoms, 288 k-points): from 12 s (bands at 153 k-points) to 26 s (bands at 851 k-points) on 16 vCPUs (AMD EPYC), summing to 1.9 min.", "BoltzTraP2, band interpolation and Boltzmann transport, 4 runs (9 atoms, 6 bands): from 3 s (66 irreducible k-points) to 7 s (851 irreducible k-points) on 4 vCPUs (AMD EPYC), summing to 18 s.", "Together these used 34 vCPU-minutes."]}}